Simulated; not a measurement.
{"formula": "Pm2MnCl8", "space_group": "C2/m", "property": "relaxed structure and formation energy", "method": {"name": "r²SCAN+U+rVV10 (U = 1.7 eV on Mn)", "program": "our DFT code", "known_error": "On oxides and halides with a U in our tests, it missed measured formation enthalpies by 0.03 eV per atom and volumes by 2% on average. Its competing phases and elements may have used any of our builds. Put on one zero, their energies agreed within 0.13 meV per atom in nine of ten, but about one magnetic run in fifty ended in another state."}, "notes": ["A learned potential took the relaxation's first steps, and DFT finished it. No distortion of lower symmetry was looked for, except any that an order of spins or orbitals brings, so the crystal may be unstable against one.", "The hull is built from a list of measured and predicted phases of these elements, in the same method. Most of those were relaxed by a learned potential and then loosely by DFT, which in a few left the potential's cell as it was.", "The energies of the metals with a U, and of O₂, F₂ and Cl₂, each have a shift that is fitted to measured formation enthalpies.", "The density takes Pm's mass number as 145.", "A label such as Cl1 counts that element's sites, in the structure's order.", "The formation energy is relative to double hcp Pm, Mn's fitted energy and Cl₂'s fitted energy.", "Our list of phases has no other structure of this formula, so none was compared.", "Pm is calculated as trivalent, with its 4f electrons held in the core, so their moment and levels are left out. Its PAW file is pslibrary's, regenerated with an added f projector that was set by agreement with VASP.", "Holding 4f in the core leaves false steps in formation energy from one lanthanide to the next. The energy above the hull mostly cancels these steps. A frozen 4f shell overstates the lanthanides' contraction. In our r²SCAN tests against measured cells, insulators' volumes were typically 2% too large with Pr or Nd and 1 to 2% too small with Dy to Tm, against 0.5% too large with Y, La or Lu.", "Promethium has no stable isotope, so this crystal is radioactive.", "In our tests on five chlorides and bromides, the gap in r²SCAN with a U was up to 1.5 eV too narrow.", "r²SCAN+U+rVV10 can choose the wrong magnetic order, or give one to a crystal that really has none."], "caution": "Some of these results are doubtful; see the notes after them.", "structure": {"cell": {"a": 19.834, "b": 3.892, "c": 7.216, "beta": 94.43}, "sites": [["Pm", "4i", 0.3438, 0, 0.6758], ["Mn", "2a", 0, 0, 0], ["Cl", "4i", 0.1056, 0, 0.5329], ["Cl", "4i", 0.129, 0, 0.0334], ["Cl", "4i", 0.2609, 0, 0.3132], ["Cl", "4i", 0.4892, 0, 0.7698]], "relaxed_in": "r²SCAN+U+rVV10 (U = 1.7 eV on Mn)", "before_relaxation": {"source": "a calculated one from the Alexandria database", "space_group": "C2/m", "cell": {"a": 20.661, "b": 3.902, "c": 8.239, "beta": 100.94}, "sites": [["Pm", "4i", 0.3455, 0, 0.6708], ["Mn", "2a", 0, 0, 0], ["Cl", "4i", 0.1072, 0, 0.5035], ["Cl", "4i", 0.1258, 0, 0.0654], ["Cl", "4i", 0.2567, 0, 0.3378], ["Cl", "4i", 0.4898, 0, 0.7945]]}}, "values": {"formation_energy_eV_per_atom": -2.35, "energy_above_hull_meV_per_atom": 39, "band_gap_eV": 3.45, "gap_is_direct": false, "least_direct_gap_eV": 3.52, "density_g_per_cm3": 3.76, "volume_Å3_per_atom": 25.24, "magnetic_order_without_4f_moments": "ferromagnetic", "kind_of_order_is_decided_in_this_method": false, "net_moment_without_4f_moments_μB_per_formula_unit": 5.0, "dimensions_of_bonding": 2, "is_polar": false, "nearest_neighbours_Å": {"Mn–Cl": 2.55, "Pm–Cl": 2.7}, "neighbours": {"Pm": "8 Cl at 2.70 to 2.98 Å", "Mn": "6 Cl (2 at 2.55 and 4 at 2.56 Å) [MnCl₆ octahedron, angles 81 to 99°]", "Cl1": "2 Pm at 2.70 Å (92° apart)", "Cl2": "1 Mn at 2.55 Å and 2 Pm at 2.88 Å", "Cl3": "3 Pm (2 at 2.85 and 1 at 2.98 Å)", "Cl4": "2 Mn at 2.56 Å (99° apart) and 1 Pm at 2.91 Å"}, "shortest_distances_of_other_pairs_Å": {"Pm–Pm": 3.89, "Mn–Mn": 3.89}, "lowest_mixture_of_other_formulas": [{"formula": "PmCl3", "space_group": "P6_3/m", "share_of_atoms": 0.727, "formation_energy_eV_per_atom": -2.672, "structure_is_by_analogy": true}, {"formula": "MnCl2", "space_group": "R-3m", "share_of_atoms": 0.273, "formation_energy_eV_per_atom": -1.635, "structure_is_from": "the Materials Project"}], "energy_above_that_mixture_meV_per_atom": 39}, "notes_on_the_results": {"notes": ["Through its 8 Cl, Pm shares faces with 2 Pm, and edges with 2 Pm and 2 Mn. Through its 6 Cl, Mn shares edges with 4 Pm and 2 Mn.", "The strongest bonds, judged by their lengths, form layers, and the shortest contact between those is Cl–Cl at 3.56 Å.", "The magnetic order is undecided, since the lowest states are too close to rank with confidence.", "Occupations of the d shells' natural orbitals, out of 1 for each spin, with U = 1.7 eV on Mn: Mn, majority 1.00 × 5 and minority 0.10, 0.09, 0.02 × 3.", "The band gap runs from the top of the valence bands at the zone-boundary point k = (1, 0, −0.5) in the majority spin to the bottom of the conduction bands at the zone-boundary point k = (1, 0, 0) in the other. The least direct gap within one spin lies at Γ. Here k is in the reciprocal axes of the conventional cell."]}, "run_times": {"relaxation_and_ground_state": ["The learned potential PET-OMat, first guess at the structure, which DFT may not use (11 atoms): 10 s on 4 vCPUs (Intel Xeon).", "Our DFT code, r²SCAN+U+rVV10 single point, 8 runs (spin-polarised): from 4 s (11 atoms, 25 k-points, light settings) to 26 s (11 atoms, 30 k-points, light settings) on 4 vCPUs, summing to 79 s.", "Our DFT code, r²SCAN+U+rVV10 single point, 11 runs (spin-polarised, light settings): from 4 s (22 atoms, 15 k-points) to 24 s (44 atoms, 32 k-points) on 16 vCPUs, summing to 92 s.", "Our DFT code, r²SCAN+U+rVV10 relaxation, 5 runs (spin-polarised): from 3 s (11 atoms, 36 k-points, 2 steps) to 23 s (22 atoms, 75 k-points, 2 steps) on 16 vCPUs, summing to 49 s.", "Our DFT code, r²SCAN+U+rVV10 single point with band energies, 3 runs (11 atoms, 150 k-points, spin-polarised): from 7 s (bands at 10 k-points) to 26 s (bands at 99 k-points) on 16 vCPUs, summing to 41 s.", "Together these used 54 vCPU-minutes."]}}